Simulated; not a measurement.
{"formula": "PbS", "space_group": "Fm-3m", "property": "Seebeck coefficient against doping and temperature", "of": {"carriers": "holes"}, "method": {"name": "Boltzmann equation at a constant relaxation time, on HSE06's bands with spin–orbit coupling, as our own script fitted them to its levels and r²SCAN's", "program": "The DFT code and BoltzTraP2 26.3.1", "known_error": "In our tests on five undoped semimetals at 300 K, it had the wrong sign in two, and missed the measured coefficients by 8 to 79 μV/K, while it gave another, Fe₂VAl, a false gap of about 1 eV. In our tests on 16 doped crystals with gaps under 1 eV in r²SCAN, it missed 66 measured coefficients by 20 μV/K in the median, and nine in ten by under 70."}, "notes": ["BoltzTraP2 interpolated the bands from 94 k-points that symmetry leaves distinct, and misses further points near the edges by about 1 meV.", "The undoped values hang on the gap, and the coefficient above all on the assumption that electrons and holes have the same relaxation time. At 300 K they hold only for a perfect crystal, since a real one's defects can outnumber so few carriers.", "Each mass is that of one parabolic band with as many holes and the same conductivity or Seebeck coefficient. Those are of the holes alone, and count the undoped crystal's own among them.", "While one sign of carrier conducts, the coefficient depends on how the relaxation time changes with energy, and not on its length. The second set of values has scattering in proportion to the density of states, which in doped crystals missed measurements by more, nearly always falling short, and sometimes had the wrong sign.", "Doping only moves the Fermi level in the static crystal's bands, which is crude at 10²¹ per cm³. Phonon drag and polarons are left out, and whether the crystal can be so doped or so heated isn't calculated.", "The remaining notes are on the crystal's structure and ground state.", "The ground state's two gaps alone don't show whether spin–orbit coupling has inverted the bands.", "Without spin–orbit coupling, the gap in r²SCAN+rVV10 of a compound of Pb, Bi or Po can be far wider than the real one, as it is in PbTe and Bi₂Te₃.", "With spin–orbit coupling a gap in r²SCAN+rVV10 is usually too narrow, unless the bands are inverted, so it needn't be nearer the real one than the gap without."], "caution": "Some of these results are doubtful; see the notes after them.", "structure": {"cell": {"a": 5.941}, "sites": [["Pb", "4a", 0, 0, 0], ["S", "4b", 0.5, 0.5, 0.5]], "relaxed_in": "r²SCAN+rVV10", "starting_structure": "a measured one from the Crystallography Open Database"}, "values": {"net_doping_per_cm3": [1e+18, 1e+19, 1e+20, 1e+21], "seebeck_coefficient_microvolt_per_K": {"300 K": [309, 140, 51, null], "600 K": [225, 232, 105, null], "900 K": [45, 228, 160, null]}, "seebeck_coefficient_with_scattering_by_density_of_states_microvolt_per_K": {"300 K": [240, 79, 9, null], "600 K": [173, 150, 29, null], "900 K": [27, 140, 57, null]}, "conductivity_over_relaxation_time_1e18_per_ohm_m_s": {"300 K": [0.26, 2.3, 16, null], "600 K": [0.34, 2.0, 15, null], "900 K": [1.2, 2.0, 14, null]}, "undoped_seebeck_coefficient_microvolt_per_K": {"300 K": 13, "600 K": 7, "900 K": 4}, "undoped_seebeck_coefficient_with_scattering_by_density_of_states_microvolt_per_K": {"300 K": 22, "600 K": 10, "900 K": 1}, "undoped_conductivity_over_relaxation_time_1e18_per_ohm_m_s": {"300 K": 0.006, "600 K": 0.27, "900 K": 1.2}, "undoped_carriers_of_each_sign_per_cm3": {"300 K": 1.1e+16, "600 K": 6.4e+17, "900 K": 3.6e+18}, "fermi_level_below_the_valence_band_top_eV": {"300 K": [-0.03, 0.05, 0.22, null], "600 K": [-0.11, 0.01, 0.2, null], "900 K": [-0.13, -0.05, 0.17, null]}, "conductivity_mass_in_electron_masses": {"300 K": [0.11, 0.12, 0.18, null], "600 K": [0.14, 0.14, 0.19, null], "900 K": [0.17, 0.17, 0.21, null]}, "seebeck_mass_in_electron_masses": {"300 K": [0.24, 0.26, 0.37, null], "600 K": [0.29, 0.3, 0.41, null], "900 K": [0.37, 0.38, 0.48, null]}, "highest_power_factor_over_relaxation_time_1e10_W_per_m_K2_s": {"300 K": 7.5, "600 K": 38, "900 K": 86}, "doping_at_that_power_factor_per_cm3": {"300 K": 7e+20, "600 K": 7e+20, "900 K": 9e+20}, "seebeck_coefficient_at_that_power_factor_microvolt_per_K": {"300 K": 34, "600 K": 73, "900 K": 104}, "with_a_coefficient_of_at_least_100_microvolt_per_K": {"highest_power_factor_over_relaxation_time_1e10_W_per_m_K2_s": {"300 K": 4.6, "600 K": 16}, "doping_at_that_power_factor_per_cm3": {"300 K": 1e+19, "600 K": 1e+20}, "seebeck_coefficient_at_that_power_factor_microvolt_per_K": {"300 K": 127, "600 K": 101}}, "gap_of_these_bands_eV": 0.29}, "ground_state": {"method": "r²SCAN+rVV10", "program": "dft", "energy_above_hull_meV_per_atom": 0, "magnetic_order": "none"}, "notes_on_the_results": {"notes": ["The bands are r²SCAN's, corrected by a fit to HSE06's own levels at 58 k-points. Near the edges the fit misses a point that is left out of it by about 1 meV, on average.", "The bands have a gap of 0.29 eV, against a gap of 0.13 eV in r²SCAN with spin–orbit coupling.", "Within 0.3 eV of their top, the valence bands have maxima at L (4 valleys). Valleys with a barrier of under 15 meV between them count as one.", "The undoped crystal's own electrons and holes change the coefficient by 10 μV/K or more up to 10¹⁸ per cm³ at 600 K and up to 10¹⁹ at 900 K, and the second set's often at heavier doping and lower temperature too. Those values hang on the gap, and on giving electrons and holes the same relaxation time.", "A null Seebeck coefficient at one doping is where the Fermi level would lie over 0.5 eV beyond the gap, which wasn't calculated.", "The highest power factor is sought among the dopings of 10¹⁷ to 10²¹ per cm³ that give the coefficient the carriers' own sign, and leave the Fermi level within 0.5 eV of the gap. At 300, 600 and 900 K it is still rising at one of those limits. At 300 and 600 K its coefficient is under 100 μV/K in size, so the carriers' own conduction of heat would leave a poor thermoelectric."]}, "run_times": {"this_property": ["r²SCAN single point, 2 runs (2 atoms): 1 s (9×9×9 k-mesh) and 2 s (6×6×6 k-mesh) on 4 vCPUs (Intel Xeon).", "r²SCAN single point with band energies, 2 runs (2 atoms, 432 k-points): 1 s (bands at 12 k-points) and 5 s (bands at 97 k-points) on 4 vCPUs (Intel Xeon).", "r²SCAN+SOC single point with band energies, 6 runs (2 atoms, 7×7×7 k-mesh): from 4 s (bands at 4 k-points) to 9 s (bands at 35 k-points) on 4 vCPUs, summing to 38 s.", "Gaussian-process model of a hybrid's correction to the bands, 3 runs: 1 s each on 4 vCPUs (AMD EPYC), summing to 3 s.", "HSE06+SOC single point with band energies, 2 runs (2 atoms, 5×5×5 k-mesh, light settings): 2.0 min (bands at 20 k-points) and 2.3 min (bands at 28 k-points) on 16 vCPUs.", "BoltzTraP2, band interpolation and Boltzmann transport (2 atoms, 2 bands, 94 irreducible k-points): 10 s on 4 vCPUs (AMD EPYC).", "BoltzTraP2, band interpolation and search for valleys (2 atoms, 2 bands, 94 irreducible k-points): 12 s on 4 vCPUs (AMD EPYC).", "Together these used 74 vCPU-minutes."]}}